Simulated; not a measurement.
{"formula": "C4H12Cl2CuN20", "space_group": "P4nc", "property": "orbital make-up of the electronic states", "method": {"name": "r²SCAN+rVV10, with Löwdin's projections of the states", "program": "our DFT code", "known_error": "In our tests on 61 crystals, our DFT code and VASP agreed within 0.05 eV on a centre and 1 point on a share nine times in ten, but another choice of orbitals often changes a share by 10 to 60% of itself, and typically moves a centre by 0.1 eV, or by 0.3 for an early metal's d and 0.7 for a metal's p."}, "notes": ["Our DFT code projects the states on free atoms' orbitals, made orthogonal by Löwdin's method, and our own script averages over energy, so counts and shares are approximate.", "A shell's centre is the mean energy of the middle 80% of its filled states, over all its element's atoms, and its marks are the means around their 10% and 90% points. Its count includes its share of the bonds, so a formally empty shell has one too.", "Energies are from the valence-band top, and states are counted down to −12 eV. A shell may have gaps between its marks, so its centre is a mean and needn't be a level. Weight in a distant band can pull a mark far out, and the centre too.", "The shares of the highest filled and the lowest empty state are means over any states that are degenerate with them. Those within 0.3 eV can differ, since a flatter band nearby can outweigh that state.", "The rest of the states lies in shells that aren't named, such as most elements' outer s, or in no orbital, as between the atoms. Most metals' empty p shells aren't projected on, so their neighbours' counts and shares take in part of that weight.", "The remaining notes are on the crystal's structure and ground state.", "r²SCAN binds monovalent Cu in halides too weakly against divalent Cu and the metal, by 0.3 to 0.5 eV for each Cu atom in our tests against measurement. So it makes the real CuCl, CuBr and CuI unstable, and halides with less Cu too stable.", "Without a U, the gap in r²SCAN+rVV10 of a compound with moments on an open d shell can be several times too narrow.", "r²SCAN+rVV10 can choose the wrong magnetic order, or give one to a crystal that really has none."], "caution": "Some of these results are doubtful; see the notes after them.", "values": {"filled_shells": {"Cu 3d": {"electrons_per_atom": 9.2, "centre_eV": -2.63, "lower_mark_eV": -4.9, "upper_mark_eV": -0.8}, "C 2p": {"electrons_per_atom": 1.7, "centre_eV": -6.56, "lower_mark_eV": -9.8, "upper_mark_eV": -3.1}, "N 2p": {"electrons_per_atom": 3.1, "centre_eV": -5.21, "lower_mark_eV": -9.3, "upper_mark_eV": -1.4}, "H 1s": {"electrons_per_atom": 0.4, "centre_eV": -8.49, "lower_mark_eV": -10.2, "upper_mark_eV": -5.9}, "Cl 3p": {"electrons_per_atom": 5.7, "centre_eV": -2.03, "lower_mark_eV": -3.4, "upper_mark_eV": -1.0}}, "shares_within_0.3_eV_of_the_valence_band_top_percent": {"Cu 3d": 46, "Cl 3p": 43, "N 2p": 7, "the rest": 4}, "shares_within_0.3_eV_of_the_conduction_band_bottom_percent": {"Cu 3d": 61, "N 2p": 24, "C 2p": 1, "the rest": 14}, "shares_of_the_highest_filled_state_percent": {"Cl 3p": 45, "Cu 3d": 44, "N 2p": 7, "the rest": 3}, "shares_of_the_lowest_empty_state_percent": {"Cu 3d": 61, "N 2p": 23, "C 2p": 1, "the rest": 14}, "other_spins_edge_below_the_valence_band_top_eV": 0.41, "other_spins_edge_above_the_conduction_band_bottom_eV": 2.03, "top_and_bottom_have_opposite_spins": false}, "structure": {"cell": {"a": 9.397, "c": 8.697}, "sites": [["Cu", "2a", 0, 0, -0.0029], ["C", "8c", 0.2203, 0.2312, 0.0614], ["N", "8c", 0.0651, 0.2897, 0.8872], ["N", "8c", 0.1037, 0.1855, 0.9871], ["N", "8c", 0.1055, 0.3489, 0.3957], ["N", "8c", 0.139, 0.2518, 0.5041], ["N", "8c", 0.1622, 0.7029, 0.1662], ["H", "8c", 0.0752, 0.7459, 0.2167], ["H", "8c", 0.0736, 0.1684, 0.5314], ["H", "8c", 0.1215, 0.7105, 0.7223], ["Cl", "2a", 0, 0, 0.2923], ["Cl", "2a", 0, 0, 0.6813]], "relaxed_in": "r²SCAN+rVV10", "starting_structure": "a measured one from the Crystallography Open Database"}, "ground_state": {"method": "r²SCAN+rVV10", "program": "our DFT code", "energy_above_hull_meV_per_atom": 229, "magnetic_order": "ferromagnetic", "kind_of_order_is_decided_in_this_method": false}, "notes_on_the_results": {"notes": ["What a shell has below the lowest energy that is counted, as in the 2s bands of N, O and F, is left out, so its count can be short. That limit may run through a band here, so the marks and centres of H 1s may depend on it.", "The remaining notes are on the crystal's structure and ground state.", "The magnetic order is undecided, since the lowest states are too close to rank with confidence. The spins lie 7.9 Å or more apart and hardly couple, so they would be paramagnetic at all but the lowest temperatures."]}, "run_times": {"this_property": ["Our DFT code, r²SCAN+rVV10 single point with density of states (78 atoms, 3×3×3 k-mesh, 252-point k-mesh for the density of states, spin-polarised): 10 min on 16 vCPUs (Intel Xeon)."]}}